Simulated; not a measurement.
{"formula": "Zr3Ru", "space_group": "Cmcm", "property": "Mössbauer parameters", "of": {"nucleus": "99Ru"}, "method": {"name": "r²SCAN", "program": "dft", "known_error": "In our tests its isomer shifts missed 11 measured ones by 0.06 mm/s on average, of a range of 1.9."}, "notes": ["The parameters are for atoms at rest. Velocities are for the γ ray of 89.4 keV. The coupling is eQVzz, for the excited level's tabulated quadrupole moment Q of +231 mb (Stone, IAEA, INDC(NDS)-0833, 2021).", "The isomer shift is against Ru metal, from the density at the nucleus by a straight line that is fitted to the measured shifts of 11 sites. Four of those are complex ions, which we calculated in salts of our own choice. We haven't compared this nucleus's calculated couplings with measured ones."], "caution": "The crystal's structure or ground state is in some doubt; see the notes after the results.", "values": {"sites": {"Ru": {"isomer_shift_mm_per_s": 0.23, "quadrupole_coupling_mm_per_s": 0.78, "Vzz_1e21_V_per_m2": 10.1, "asymmetry": 0.01, "Vzz_axis": "along a"}}}, "structure": {"cell": {"a": 3.293, "b": 11.061, "c": 9.218}, "sites": [["Zr", "4c", 0, 0.0746, 0.25], ["Zr", "8f", 0, 0.3657, 0.0537], ["Ru", "4c", 0, 0.7689, 0.25]], "relaxed_in": "r²SCAN", "starting_structure": "a calculated one from the Alexandria database"}, "ground_state": {"method": "r²SCAN", "program": "dft", "energy_above_hull_meV_per_atom": 78, "magnetic_order": "none"}, "notes_on_the_results": {"notes": ["By Löwdin's projections, Ru's d orbitals hold 7.44 electrons, and dxy + dx²−y² − (dxz + dyz)/2 − dz² is +0.01, with z along the axis of Vzz. These counts move charge from anions to cations, so they compare only between sites with like neighbours, and to about 0.03 electron. A positive imbalance makes Vzz more positive, but uneven p orbitals, which aren't counted, often outweigh it.", "The remaining notes are on the crystal's structure and ground state.", "Another structure of this formula, one from Alexandria in space group P4/mmm, lies 35 meV per atom below the crystal."]}, "run_times": {"this_property": ["r²SCAN single point with electric field gradients, 2 runs (8 atoms): 16 s (1,176 k-points) and 20 s (2,520 k-points) on 16 vCPUs (Intel Xeon).", "r²SCAN single point (8 atoms, 576 k-points): 41 s on 4 vCPUs (Intel Xeon).", "Together these used 12 vCPU-minutes."]}}